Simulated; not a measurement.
{"formula": "RbLiPm2Se4", "space_group": "Cmcm", "property": "band gap", "method": {"name": "HSE06, without phonons or spin–orbit coupling", "program": "our DFT code", "known_error": "In our tests on six semiconductors with 4f electrons in the core, HSE06's gap was narrower than the measured one, mostly an edge of absorption, by 0.35 eV on average and by up to 0.6."}, "notes": ["HSE06's band edges were sought on its k-mesh, at points where the ground state's bands lie at or near their edges, and where its own levels pointed to a narrower gap. So a place that symmetry doesn't fix is usually taken from those bands, and is only rough.", "Real 4f levels can lie within the gap, and absorb light below it.", "Coordinates of k are in the reciprocal axes of the conventional cell.", "The remaining notes are on the crystal's structure and ground state.", "Pm is calculated as trivalent, with its 4f electrons held in the core, so their moment and levels are left out. Its PAW file is pslibrary's, regenerated with an added f projector that was set by agreement with VASP."], "values": {"band_gap_eV": 2.19, "gap_type": "indirect", "valence_top_at": "Γ", "conduction_bottom_at": "zone-boundary point k = (0, 1, 0)", "least_direct_gap_eV": 2.3, "least_direct_gap_at": "near k = (0, 1, 0.33)"}, "structure": {"cell": {"a": 4.273, "b": 14.272, "c": 14.76}, "sites": [["Rb", "4c", 0, 0.108, 0.25], ["Li", "4c", 0, 0.8339, 0.25], ["Pm", "8f", 0, 0.3659, 0.061], ["Se", "4a", 0, 0, 0], ["Se", "4c", 0, 0.4248, 0.25], ["Se", "8f", 0, 0.2636, 0.6098]], "relaxed_in": "r²SCAN+rVV10", "starting_structure": "a calculated one from the Alexandria database"}, "ground_state": {"method": "r²SCAN+rVV10", "program": "our DFT code", "energy_above_hull_meV_per_atom": 0, "band_gap_eV": 1.74, "magnetic_order_without_4f_moments": "none"}, "run_times": {"this_property": ["Our DFT code, HSE06 single point with band energies (16 atoms, 24 k-points, bands at 4 k-points): 2.1 min on 16 vCPUs (AMD EPYC)."]}}